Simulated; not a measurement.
{"formula": "AgCrSe2", "space_group": "R3m", "property": "infrared spectrum", "method": {"name": "r²SCAN, from the harmonic vibrations at Γ and the Born charges, with those charges from Berry phases, and with the electronic permittivity in HSE06", "program": "dft", "known_error": "In our tests of r²SCAN on 200 measured infrared and Raman lines of 41 crystals, half of the frequencies were within 1.6% and nine in ten within 7%, soft ones worst, but no intensity was compared with a measurement; none of those tests was on a magnet."}, "notes": ["By symmetry, the optical modes are 3A1 + 3E, seen in both Raman and infrared spectra.", "Only a few kinds of bond are examined in naming a mode's motion, so it may also stretch others.", "The lines are at their harmonic, transverse frequencies. Stability away from Γ wasn't calculated. Intensities are areas, averaged over directions and for a mole of the formula as it's written. A relative one has the largest as 100. Brackets give the direction of the field that is absorbed. Only the main shares of the kinetic energy are given.", "The remaining notes are on the crystal's structure and ground state.", "A crystal with this formula and space group has been made, but this one began from another, predicted structure, and needn't have the same arrangement of atoms.", "r²SCAN can choose the wrong magnetic order, or give one to a crystal that really has none."], "caution": "Some of these results are doubtful; see the notes after them.", "structure": {"cell": {"a": 3.708, "c": 20.173}, "sites": [["Ag", "3a", 0, 0, 0], ["Cr", "3a", 0, 0, 0.1649], ["Se", "3a", 0, 0, 0.5681], ["Se", "3a", 0, 0, 0.7625]], "relaxed_in": "r²SCAN", "starting_structure": "a calculated one from the Alexandria database"}, "values": {"infrared_active_lines": 6, "strongest_line_cm-1": 235, "its_intensity_km_per_mol": 586, "total_intensity_km_per_mol": 768, "highest_polar_longitudinal_frequency_cm-1": 272, "lines": [{"frequency_cm-1": 43, "symmetry": "E (⊥ c)", "relative_intensity": 9, "raman_active": true, "kinetic_energy": "Ag 65%, Se 26%"}, {"frequency_cm-1": 97, "symmetry": "A1 (∥ c)", "relative_intensity": 13, "raman_active": true, "kinetic_energy": "Ag 66%, Se 29%"}, {"frequency_cm-1": 134, "symmetry": "E (⊥ c)", "relative_intensity": 0, "raman_active": true, "kinetic_energy": "Se 99%"}, {"frequency_cm-1": 183, "symmetry": "A1 (∥ c)", "relative_intensity": 0, "raman_active": true, "kinetic_energy": "Se 100%"}, {"frequency_cm-1": 235, "symmetry": "E (⊥ c)", "relative_intensity": 100, "raman_active": true, "kinetic_energy": "Cr 75%, Se 25%", "motion": "stretches Cr–Se"}, {"frequency_cm-1": 266, "symmetry": "A1 (∥ c)", "relative_intensity": 9, "raman_active": true, "kinetic_energy": "Cr 78%, Se 21%", "motion": "stretches Cr–Se"}]}, "ground_state": {"method": "r²SCAN", "program": "dft", "energy_above_hull_meV_per_atom": 44, "magnetic_order": "ferromagnetic"}, "notes_on_the_results": {"notes": ["Those differ slightly, which adds to the error of any difference between the runs, and can by itself fail a check.", "The field's first k-mesh was too coarse, so HSE06's response is from a finer one. In our tests HSE06's electronic permittivity was 5% below the measured one in MnO, and 7 to 25% below PBEsol+U's in four oxides.", "The Born charges, as means over directions and each element's atoms, are 1.63 for Ag, 2.42 for Cr and −2.02 for Se. A line's dipole needn't follow from the mean Born charges, since their principal values run from 1.34 to 2.19 for Ag, from 1.03 to 3.11 for Cr and from −2.36 to −1.58 for Se.", "In this method a strain lowers the structure's energy, so it is mechanically unstable, and these values are for it undistorted.", "The remaining notes are on the crystal's structure and ground state.", "The crystal lies 44 meV per atom above another structure of this formula, a measured one (COD 9012117) in space group R3m too but with its atoms arranged differently.", "Without a U, the gap in r²SCAN of a compound with moments on an open d shell can be several times too narrow."]}, "run_times": {"this_property": ["r²SCAN finite-difference Γ-point phonons with their ground state (4 atoms, 338 k-points, spin-polarised): 32 s on 16 vCPUs (AMD EPYC).", "r²SCAN single point with Berry-phase polarisation (4 atoms, 10×10×10 k-mesh, spin-polarised): 19 s on 4 vCPUs (AMD EPYC).", "r²SCAN single point with Berry-phase polarisation, 8 runs (4 atoms, 10×10×10 k-mesh, spin-polarised): 15 to 26 s each on 16 vCPUs (AMD EPYC), summing to 2.8 min.", "HSE06 single point (4 atoms, 108 k-points, spin-polarised): 15 s on 16 vCPUs (AMD EPYC).", "HSE06 DFPT permittivity and Born charges with their ground state (4 atoms, 108 k-points, spin-polarised): 5.7 min on 16 vCPUs (AMD EPYC).", "PBEsol+U single point, 14 runs (4 atoms, spin-polarised): from 3 s (108 k-points) to 32 s (2,916 k-points) on 4 vCPUs, summing to 2.0 min.", "PBEsol+U search for the lowest filling of the orbitals, 2 runs (4 atoms, 32 k-points, spin-polarised, light settings): 2 s each on 4 vCPUs (AMD EPYC).", "PBEsol+U single point with band energies, 2 runs (4 atoms, 2,916 k-points, spin-polarised): 14 s (bands at 300 k-points) and 17 s (bands at 1,032 k-points) on 16 vCPUs (AMD EPYC).", "PBEsol+U single point with band energies, 2 runs (4 atoms, 2,916 k-points, spin-polarised): 20 s (bands at 42 k-points) and 23 s (bands at 14 k-points) on 4 vCPUs (AMD EPYC).", "HSE06 DFPT permittivity and Born charges with their ground state (4 atoms, 400 k-points, further k-points of its own for the field's response, spin-polarised): 4.1 min on 32 vCPUs (AMD EPYC).", "Together these used 5.0 vCPU-hours."]}}